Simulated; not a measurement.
{"formula": "VCr2Ru", "space_group": "F-43m", "property": "orbital make-up of the electronic states", "method": {"name": "r²SCAN, with Löwdin's projections of the states", "program": "our DFT code", "known_error": "In our tests on 61 crystals, our DFT code and VASP agreed within 0.05 eV on a centre and 1 point on a share nine times in ten, but another choice of orbitals often changes a share by 10 to 60% of itself, and typically moves a centre by 0.1 eV, or by 0.3 for an early metal's d and 0.7 for a metal's p."}, "notes": ["Our DFT code projects the states on free atoms' orbitals, made orthogonal by Löwdin's method, and our own script averages over energy, so counts and shares are approximate.", "A shell's centre is the mean energy of the middle 80% of its filled states, over all its element's atoms, and its marks are the means around their 10% and 90% points. Its count includes its share of the bonds, so a formally empty shell has one too.", "Energies are from the Fermi level, and states are counted down to −12 eV, or −17 for V 3d and Cr 3d. A shell may have gaps between its marks, so its centre is a mean and needn't be a level. Weight in a distant band can pull a mark far out, and the centre too.", "Densities of states are of both spins, and are converged to about 5%, except beside narrow peaks and in dips. Those at the Fermi level are averaged over about 0.1 eV, so beside a steep edge they take in its tail.", "The rest of the states lies in shells that aren't named, such as most elements' outer s, or in no orbital, as between the atoms. Most metals' empty p shells aren't projected on, so their neighbours' counts and shares take in part of that weight.", "The remaining notes are on the crystal's structure and ground state.", "r²SCAN puts the magnetic metals Cr, Fe and Co too low in energy beside many of their compounds, so one that has been made can seem unstable, most of all where that element is among its competing phases.", "r²SCAN can give a metal moments that are too large, or that the real one lacks, and can choose the wrong order."], "values": {"filled_shells": {"V 3d": {"electrons_per_atom": 3.9, "centre_eV": -2.26, "lower_mark_eV": -4.4, "upper_mark_eV": -0.7}, "Cr 3d": {"electrons_per_atom": 5.0, "centre_eV": -2.5, "lower_mark_eV": -4.3, "upper_mark_eV": -1.0}, "Ru 4d": {"electrons_per_atom": 7.3, "centre_eV": -3.38, "lower_mark_eV": -4.7, "upper_mark_eV": -1.4}}, "states_at_the_fermi_level_per_eV_per_atom": 0.87, "mean_states_per_eV_per_atom_in_ranges_from_the_fermi_level": {"−1.5 to 0 eV": 0.79, "−0.3 to 0 eV": 0.66, "0 to 0.3 eV": 0.91, "0 to 1.5 eV": 1.23}, "shares_at_the_fermi_level_percent": {"Cr 3d": 46, "Ru 4d": 35, "V 3d": 13, "the rest": 6}, "states_at_the_fermi_level_per_eV_per_atom_of_its_element": {"V 3d": 0.47, "Cr 3d": 0.79, "Ru 4d": 1.23}}, "structure": {"cell": {"a": 5.964}, "sites": [["V", "4a", 0, 0, 0], ["Cr", "4b", 0.5, 0.5, 0.5], ["Cr", "4c", 0.25, 0.25, 0.25], ["Ru", "4d", 0.75, 0.75, 0.75]], "relaxed_in": "r²SCAN", "starting_structure": "a calculated one from the Open Quantum Materials Database"}, "ground_state": {"method": "r²SCAN", "program": "our DFT code", "energy_above_hull_meV_per_atom": 97, "magnetic_order": "ferrimagnetic"}, "notes_on_the_results": {"notes": ["Within 1.5 eV of the Fermi level the density of states, per eV and atom and averaged over about 0.1 eV, is highest (2.01) at +1.15 eV. Within 1.5 eV of the Fermi level it is lowest (0.29) at −0.55 eV."]}, "run_times": {"this_property": ["Our DFT code, r²SCAN single point with density of states (4 atoms, 10×10×10 k-mesh, 19×19×19 k-mesh for the density of states, spin-polarised): 37 s on 4 vCPUs (AMD EPYC)."]}}